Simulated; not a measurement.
{"formula": "K3Y3PuS8", "space_group": "R-3m", "property": "orbital make-up of the electronic states", "method": {"name": "r²SCAN+rVV10, with Löwdin's projections of the states", "program": "our DFT code", "known_error": "In our tests on 61 crystals, our DFT code and VASP agreed within 0.05 eV on a centre and 1 point on a share nine times in ten, but another choice of orbitals often changes a share by 10 to 60% of itself, and typically moves a centre by 0.1 eV, or by 0.3 for an early metal's d and 0.7 for a metal's p."}, "notes": ["Our DFT code projects the states on free atoms' orbitals, made orthogonal by Löwdin's method, and our own script averages over energy, so counts and shares are approximate.", "A shell's centre is the mean energy of the middle 80% of its filled states, over all its element's atoms, and its marks are the means around their 10% and 90% points. Its count includes its share of the bonds, so a formally empty shell has one too.", "Energies are from the valence-band top, and states are counted down to −12 eV, or −17 for K 3p, Y 4d, Pu 6d and S 3p. A shell may have gaps between its marks, so its centre is a mean and needn't be a level. Weight in a distant band can pull a mark far out, and the centre too.", "In reality the 5f states of Pu are much changed by spin–orbit coupling and by correlation, which are left out, so their figures are only a rough guide.", "The shares of the highest filled and the lowest empty state are means over any states that are degenerate with them. Those within 0.3 eV can differ, since a flatter band nearby can outweigh that state.", "The rest of the states lies in shells that aren't named, such as most elements' outer s, or in no orbital, as between the atoms. Most metals' empty p shells aren't projected on, so their neighbours' counts and shares take in part of that weight.", "The d shells of Y and Pu are wide enough to take in part of the neighbours' states, so their weight in the filled states can be too high.", "The remaining notes are on the crystal's structure and ground state.", "A partly filled 5f shell has several states in r²SCAN, and a calculation can end in one that is up to 0.1 eV per atom above the lowest, with another gap and another ranking of the magnetic orders.", "r²SCAN puts the filled 5f levels of plutonium too high and the empty ones too low, so the real gap may be much wider than r²SCAN's.", "r²SCAN+rVV10 can choose the wrong magnetic order, or give one to a crystal that really has none."], "caution": "The crystal's structure or ground state is in some doubt; see the notes after the results.", "structure": {"cell": {"a": 8.009, "c": 22.028}, "sites": [["K", "9d", 0.5, 0, 0.5], ["Y", "9e", 0.5, 0, 0], ["Pu", "3a", 0, 0, 0], ["S", "6c", 0, 0, 0.2656], ["S", "18h", 0.1641, 0.8359, 0.0662]], "relaxed_in": "r²SCAN+rVV10", "starting_structure": "a calculated one from the Alexandria database"}, "values": {"filled_shells": {"K 3p": {"electrons_per_atom": 6.0, "centre_eV": -13.0, "lower_mark_eV": -13.2, "upper_mark_eV": -12.7}, "Y 4d": {"electrons_per_atom": 1.7, "centre_eV": null, "lower_mark_eV": null, "upper_mark_eV": -1.3}, "Pu 6d": {"electrons_per_atom": 2.4, "centre_eV": null, "lower_mark_eV": null, "upper_mark_eV": -1.7}, "Pu 5f": {"electrons_per_atom": 5.0, "centre_eV": -1.16, "lower_mark_eV": -2.1, "upper_mark_eV": -0.2}, "S 3p": {"electrons_per_atom": 4.8, "centre_eV": -1.78, "lower_mark_eV": -2.9, "upper_mark_eV": -0.8}}, "shares_within_0.3_eV_of_the_valence_band_top_percent": {"Pu 5f": 51, "S 3p": 44, "Y 4d": 3, "the rest": 2}, "shares_within_0.3_eV_of_the_conduction_band_bottom_percent": {"Pu 5f": 82, "S 3p": 12, "Y 4d": 4, "the rest": 2}, "shares_of_the_highest_filled_state_percent": {"Pu 5f": 53, "S 3p": 46, "the rest": 1}, "shares_of_the_lowest_empty_state_percent": {"Pu 5f": 90, "S 3p": 6, "Y 4d": 3, "the rest": 1}, "other_spins_edge_below_the_valence_band_top_eV": 0.5, "other_spins_edge_above_the_conduction_band_bottom_eV": 1.15, "top_and_bottom_have_opposite_spins": false}, "ground_state": {"method": "r²SCAN+rVV10", "program": "our DFT code", "energy_above_hull_meV_per_atom": 24, "magnetic_order": "ferromagnetic", "kind_of_order_is_decided_in_this_method": false}, "notes_on_the_results": {"notes": ["Part of Y 4d lies far down, among the s bands, which pull its lower mark down to −11.4 eV, and can pull its centre too, which comes out at −3.06 eV, so neither is given as a value.", "Part of Pu 6d lies far down, among the s bands, which pull its lower mark down to −11.6 eV, and can pull its centre too, which comes out at −4.34 eV, so neither is given as a value.", "The highest energy at which K 3p holds most of the states is −12.85 eV, and the next band begins 0.60 eV above that.", "The remaining notes are on the crystal's structure and ground state.", "The ground state's moments on plutonium are the spins alone, without the orbital moments that spin–orbit coupling brings. The real moments on plutonium, and their order, may be quite different, or they may vanish.", "The magnetic order is undecided, since the lowest states are too close to rank with confidence.", "The gap depends on the order: in r²SCAN+rVV10 and on the same k-points, another state, with opposed spins and no net moment, has a gap that is 0.15 eV wider."]}, "run_times": {"this_property": ["Our DFT code, r²SCAN+rVV10 single point with density of states, 2 runs (30 atoms, 320-point k-mesh for the density of states, spin-polarised): 17 min (144 k-points) and 23 min (48 k-points) on 16 vCPUs (Intel Xeon)."]}}